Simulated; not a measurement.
{"formula": "ZnO2", "space_group": "Pa-3", "property": "self-trapping of a carrier as a small polaron", "of": {"carrier": "hole"}, "method": {"name": "r²SCAN supercell at one k-point, searched from several distortions in PBEsol, with the carrier's self-interaction avoided by taking its energy from an orbital of the distorted, neutral cell and its forces from a run with a twentieth of it, and corrected for the cell's size", "program": "VASP 6.6.1, with our DFT code for the permittivities, and pydefect 0.10.1 for the correction", "known_error": "In 34 cases in oxides and halides, of which only three were free holes, it agreed with measurement on whether a carrier traps itself."}, "notes": ["The remaining notes are on the crystal's structure and ground state.", "The gap in r²SCAN is typically 20 to 30% too narrow, by our tests."], "caution": "Some of these results are doubtful; see the notes after them.", "values": {"trapping_energy_eV": null}, "structure": {"cell": {"a": 4.873}, "sites": [["Zn", "4a", 0, 0, 0], ["O", "8c", 0.4122, 0.4122, 0.4122]], "relaxed_in": "r²SCAN", "starting_structure": "a calculated one from the Materials Project"}, "ground_state": {"method": "r²SCAN", "program": "our DFT code", "energy_above_hull_meV_per_atom": 213, "magnetic_order": "none"}, "notes_on_the_results": {"notes": ["The supercell has 96 atoms, and its images lie 9.7 Å apart. In that cell, at one mean-value k-point, away from Γ, VASP relaxed five starting distortions with PBEsol, and then with r²SCAN the lowest that stayed localised. In r²SCAN, at that k-point, the undistorted cell's highest filled orbital is 76% on O and 24% on Zn, counting only what lies within spheres about the atoms. The hole's level is the energy of the highest filled orbital of the distorted, neutral cell.", "The numbers below aren't settled, and the hole may not be trapped at all, since it is spread over many atoms, and bound only by the correction for the cell's size.", "The hole may trap itself, but gains only 0.05 eV over a free one at the valence-band top, which is within this method's error. Its level lies 0.49 eV above that edge, and the distortion costs 0.44 eV of that. In this small cell the hole is on the verge of spreading out, so these numbers are for the lowest-energy structure in which it stayed localised. The true polaron may be a little wider, with a slightly different energy, and its level's depth is less certain than usual.", "10% of its orbital is on one O, with 10% on another O nearby. The first O's bond to O, of 1.49 Å, shortens by 0.05 Å, and its 3 bonds to Zn, of 2.10 Å, lengthen by between 0.01 and 0.06 Å.", "These energies already include pydefect's correction for the cell's small size, mostly for the ions' polarisation beyond it. It lowers the hole's energy by 0.30 eV and deepens its level by 0.56 eV, but those parts depend on the supercell, and only the totals belong to the crystal. The correction uses a high-frequency permittivity of 3.8, and a static permittivity of 9.9.", "Starting from a distortion around Zn didn't leave the hole there in PBEsol. The valence-band top is mixed with Zn's 3d levels, which r²SCAN puts too high. That favours a free hole, so the trapping energy may be too low.", "Hopping barrier: not settled, since at a hop's midpoint the carrier spreads too far for this cell to show whether it is still bound.", "The remaining notes are on the crystal's structure and ground state.", "Learned potentials relaxed some other structures of this formula and put them higher, and DFT didn't calculate them, so one may still be lower."]}, "run_times": {"this_property": ["Our DFT code, r²SCAN single point (12 atoms, 5×5×5 k-mesh): 4 s on 4 vCPUs (AMD EPYC).", "Our DFT code, r²SCAN DFPT Γ-point phonons, permittivity and Born charges with their ground state (12 atoms, 5×5×5 k-mesh, further k-points of its own for the field's response): 15 s on 16 vCPUs (AMD EPYC).", "pydefect, finite-size charge corrections, 3 runs: 4 to 7 s each on 4 vCPUs (AMD EPYC), summing to 16 s."]}}